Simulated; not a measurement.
{"formula": "K2SrZnBi2", "space_group": "Pmc2_1", "property": "optical response and colour of a metal", "method": {"name": "r²SCAN+rVV10", "program": "dft", "known_error": "In our tests on 21 metals, its reflectance near 633 nm missed the measured one by 4 percentage points in the median, but by 19 to 28 in copper, TiN and AuAl₂, and in an earlier test by 38 in VN."}, "notes": ["The spectrum is that of independent particles, without local fields or spin–orbit coupling. The free electrons' damping isn't calculated, but taken as 0.1 eV. The transitions between bands are smeared by 0.1 eV, and their lifetimes, which would smooth peaks and dips, are left out.", "A reflectance is a flat surface's at normal incidence, and the colour is that of its mirror reflection in daylight. They and ε are means over polarisations. The film is free-standing and has that mean ε, and the sunlight is AM1.5G. The sphere is far smaller than the wavelength, and a value for a range is a mean over photon energy."], "caution": "Some of these results are doubtful; see the notes after them.", "structure": {"cell": {"a": 4.947, "b": 9.784, "c": 8.274}, "sites": [["K", "2a", 0, 0.156, 0], ["K", "2b", 0.5, 0.0794, 0.3199], ["Sr", "2a", 0, 0.4628, 0.3291], ["Zn", "2b", 0.5, 0.333, 0.6836], ["Bi", "2a", 0, 0.1966, 0.5954], ["Bi", "2b", 0.5, 0.3894, 0.049]], "relaxed_in": "r²SCAN+rVV10", "starting_structure": "a calculated one, made by putting other elements into a structure from the Materials Project or the Crystallography Open Database and relaxing it with the learned potential PET-OMat"}, "values": {"unscreened_plasma_energy_of_free_electrons_eV": null, "polarisation_of_plasmon_and_onset": "none, as they are those of the mean ε", "lowest_plasmon_eV": null, "interband_onset_eV": null, "reflectance_percent": {"450 nm": 40, "550 nm": 43, "633 nm": 43, "650 nm": 41}, "permittivity_at_633_nm": {"ε1": 18, "ε2": 11}, "interband_ε2": {"0.5 eV": 2.8, "0.75 eV": 3.0, "1 eV": 3.3, "1.25 eV": 3.7, "1.5 eV": 4.4, "2 eV": 13, "3 eV": 13, "5 eV": 4.9}, "colour_CIELAB": {"L*": 71, "a*": -1, "b*": 2, "C*": 2}, "sunlight_absorbed_by_an_opaque_piece_percent": 62, "daylight_through_a_10_nm_film_percent": 29, "width_of_hyperbolic_range_eV": 0.0, "absorption_of_a_small_sphere_in_water_um2_per_um3": {"400 to 700 nm": 11, "700 to 1350 nm": 1.9}, "mean_interband_ε2_from_800_to_2500_nm": 3.4}, "ground_state": {"method": "r²SCAN+rVV10", "program": "dft", "energy_above_hull_meV_per_atom": 8, "magnetic_order": "none"}, "notes_on_the_results": {"notes": ["In this method it is a semimetal, whose few free carriers depend on how the Fermi level is smeared. Their plasma energy comes out about 0.2 eV (0.2 along a, 0.1 along b and 0.2 along c), which is too rough to count as a value, and the plasmon gets none either.", "Up to 8 eV, the mean ε₂ of the transitions between bands has local peaks of 15 at 2.2 eV and 14 at 3.3 eV. It is already over 1 at 0.3 eV, the lowest energy that is looked at, so no onset is given.", "At 633 nm, depending on the polarisation, it reflects 47% along a, 38% along b and 43% along c, a contrast of 10 points by the unrounded values.", "The absorption of a small sphere of it in water has no strong, clear peak between 0.5 and 5 eV, but rises to 100 μm² per μm³ by 5 eV. The sphere's plasmon needs ε₁ near −3.5 and a small ε₂.", "From 3.43 eV to 3.72 eV, ε₁ is negative for one polarisation and positive for another. But to count as hyperbolic it has to be larger in size than ε₂ in both, and no such range is 0.05 eV wide. Within that stretch it comes nearest at 3.48 eV, where ε is 0.78 + 11i along a, 1.4 + 15i along b and −1.4 + 14i along c.", "The remaining notes are on the crystal's structure and ground state.", "The ground state's bands, in r²SCAN+rVV10, touch or overlap only slightly, and that functional can close a real gap."]}, "run_times": {"this_property": ["r²SCAN+rVV10 single point with independent-particle optics (12 atoms, 168 k-points, 84-point k-mesh for the optics, 188 bands, k·p interpolation between the k-points): 63 s on 16 vCPUs (Intel Xeon)."]}}